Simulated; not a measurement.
{"formula": "ZrNb3Al2C2", "space_group": "P3m1", "property": "relaxed structure and formation energy", "method": {"name": "r²SCAN", "program": "dft", "known_error": "On alloys and other crystals with few anions or none in our tests, it missed measured formation enthalpies by 0.05 eV per atom and volumes by 1.5% on average. Its competing phases and elements may have used any of our builds. Put on one zero, their energies agreed within 0.13 meV per atom in nine of ten, but about one magnetic run in fifty ended in another state."}, "notes": ["A learned potential took the relaxation's first steps, and DFT finished it. No distortion of lower symmetry was looked for, except any that an order of spins or orbitals brings, so the crystal may be unstable against one.", "The hull is built from a list of measured and predicted phases of these elements, in the same method. Most of those were relaxed by a learned potential and then loosely by DFT, which in a few left the potential's cell as it was.", "In our tests the cohesive energies of 22 transition metals missed by 0.4 eV per atom on average, and a compound carries its elements' errors in proportion.", "The states at the Fermi level are averaged over about 0.1 eV.", "A label such as Nb1 counts that element's sites, in the structure's order.", "The formation energy is relative to ω-Zr (lower in r²SCAN than its usual form), bcc Nb, fcc Al and graphite.", "Our list of phases has no other structure of this formula, so none was compared."], "structure": {"cell": {"a": 3.148, "c": 14.135}, "sites": [["Zr", "1a", 0, 0, 0], ["Nb", "1a", 0, 0, 0.3284], ["Nb", "1b", "1/3", "2/3", 0.5026], ["Nb", "1b", "1/3", "2/3", 0.8179], ["Al", "1a", 0, 0, 0.6598], ["Al", "1b", "1/3", "2/3", 0.1703], ["C", "1c", "2/3", "1/3", 0.4152], ["C", "1c", "2/3", "1/3", 0.9039]], "relaxed_in": "r²SCAN", "before_relaxation": {"source": "a calculated one, made by putting other elements into a structure from the Materials Project or the Crystallography Open Database and relaxing it with the learned potential PET-OMat", "space_group": "P3m1", "cell": {"a": 3.184, "c": 14.053}, "sites": [["Zr", "1a", 0, 0, 0], ["Nb", "1a", 0, 0, 0.3304], ["Nb", "1b", "1/3", "2/3", 0.5036], ["Nb", "1b", "1/3", "2/3", 0.8199], ["Al", "1a", 0, 0, 0.6616], ["Al", "1b", "1/3", "2/3", 0.1713], ["C", "1c", "2/3", "1/3", 0.4166], ["C", "1c", "2/3", "1/3", 0.9057]]}}, "values": {"formation_energy_eV_per_atom": -0.629, "energy_above_hull_meV_per_atom": 40, "cohesive_energy_eV_per_atom": 6.55, "band_gap_eV": 0.0, "states_at_fermi_level_per_eV_per_atom": 0.4, "unenhanced_sommerfeld_coefficient_mJ_per_K2_per_mol_of_atoms": 0.94, "density_g_per_cm3": 6.13, "volume_Å3_per_atom": 15.16, "magnetic_order": "none", "dimensions_of_bonding": 3, "is_polar": true, "nearest_neighbours_Å": {"Nb–C": 2.19, "Zr–C": 2.27, "Nb–Al": 2.87}, "neighbours": {"Zr": "3 C at 2.27 Å, 3 Al at 3.02 Å, 6 Zr at 3.15 Å and 3 Nb at 3.15 Å", "Nb1 and Nb2": "3 C at 2.19 to 2.20 Å, 3 Al at 2.87 to 2.88 Å and 9 Nb at 3.06 to 3.15 Å", "Nb3": "3 C at 2.19 Å, 3 Al at 2.88 Å, 6 Nb at 3.15 Å and 3 Zr at 3.15 Å", "Al1": "6 Nb (3 at 2.87 and 3 at 2.88 Å) and 6 Al at 3.15 Å [anticuboctahedron]", "Al2": "3 Nb at 2.88 Å, 3 Zr at 3.02 Å and 6 Al at 3.15 Å [anticuboctahedron]", "C1": "6 Nb (3 at 2.19 and 3 at 2.20 Å) [CNb₆ octahedron]", "C2": "3 Nb at 2.19 Å and 3 Zr at 2.27 Å [CNb₃Zr₃ octahedron]"}, "lowest_mixture_of_other_formulas": [{"formula": "Zr2Nb4Al3C3", "space_group": "C2/c", "share_of_atoms": 0.637, "formation_energy_eV_per_atom": -0.689, "structure_is_from": "OQMD"}, {"formula": "Nb3Al2C", "space_group": "P4_132", "share_of_atoms": 0.244, "formation_energy_eV_per_atom": -0.555, "structure_is_from": "the Materials Project"}, {"formula": "Zr3Nb6C8", "space_group": "P-31m", "share_of_atoms": 0.106, "formation_energy_eV_per_atom": -0.828, "structure_is_from": "our own calculations"}, {"formula": "NbAl3", "space_group": "I4/mmm", "share_of_atoms": 0.013, "formation_energy_eV_per_atom": -0.481, "structure_is_from": "the Materials Project"}], "energy_above_that_mixture_meV_per_atom": 40}, "notes_on_the_results": {"notes": ["Through its 3 C, Zr shares edges with 3 Nb, and corners with 6 Zr (Zr–C–Zr 88°) and 3 Nb. Through their 3 C, Nb1 and Nb2 each share edges with 3 Nb, and corners with 9 Nb (Nb–C–Nb 91 to 180°). Through its 3 C, Nb3 shares edges with 3 Zr, and corners with 3 Zr and 6 Nb (Nb–C–Nb 92°). That count leaves out Al.", "No lower state came from starting with parallel or opposed spins."]}, "run_times": {"relaxation_and_ground_state": ["The learned potential PET-MAD, first guess at the structure, which DFT may not use (8 atoms): 18 s on 4 vCPUs (AMD EPYC).", "r²SCAN single point, 8 runs: from 7 s (8 atoms, 288 k-points, light settings) to 26 s (16 atoms, 144 k-points, spin-polarised, light settings) on 4 vCPUs (AMD EPYC), summing to 2.0 min.", "r²SCAN single point, 2 runs (16 atoms, 144 k-points, spin-polarised, light settings): 14 to 15 s each on 16 vCPUs (AMD EPYC).", "r²SCAN relaxation (8 atoms, 432 k-points, 5 steps): 10 s on 16 vCPUs (AMD EPYC).", "r²SCAN single point with band energies (8 atoms, 441 k-points, bands at 192 k-points): 10 s on 16 vCPUs (AMD EPYC).", "Together these used 22 vCPU-minutes."]}}